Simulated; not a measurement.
{"formula": "TaNbWRu", "space_group": "F-43m", "property": "Mössbauer parameters", "of": {"nucleus": "99Ru"}, "method": {"name": "r²SCAN", "program": "dft", "known_error": "In our tests its isomer shifts missed 11 measured ones by 0.06 mm/s on average, of a range of 1.9."}, "notes": ["The parameters are for atoms at rest. Velocities are for the γ ray of 89.4 keV.", "The isomer shift is against Ru metal, from the density at the nucleus by a straight line that is fitted to the measured shifts of 11 sites. Four of those are complex ions, which we calculated in salts of our own choice.", "The values leave out spin–orbit coupling."], "structure": {"cell": {"a": 6.383}, "sites": [["Ta", "4a", 0, 0, 0], ["Nb", "4b", 0.5, 0.5, 0.5], ["W", "4c", 0.25, 0.25, 0.25], ["Ru", "4d", 0.75, 0.75, 0.75]], "relaxed_in": "r²SCAN", "starting_structure": "a calculated one from the Alexandria database"}, "values": {"sites": {"Ru": {"isomer_shift_mm_per_s": 0.02, "quadrupole_coupling_mm_per_s": 0}}}, "ground_state": {"method": "r²SCAN", "program": "dft", "energy_above_hull_meV_per_atom": 11, "magnetic_order": "none"}, "notes_on_the_results": {"notes": ["By Löwdin's projections, Ru's d orbitals hold 7.24 electrons. These counts move charge from anions to cations, so they compare only between sites with like neighbours, and to about 0.03 electron."]}, "run_times": {"this_property": ["r²SCAN single point with electric field gradients, 2 runs (4 atoms): 29 s (18×18×18 k-mesh) and 34 s (25×25×25 k-mesh) on 4 vCPUs.", "r²SCAN single point (4 atoms, 15×15×15 k-mesh): 22 s on 4 vCPUs (Intel Xeon).", "Together these used 5.7 vCPU-minutes."]}}